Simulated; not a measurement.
{"formula": "SrIrF6", "space_group": "R-3", "property": "orbital make-up of the electronic states", "method": {"name": "r²SCAN, with Löwdin's projections of the states", "program": "our DFT code", "known_error": "In our tests on 61 crystals, our DFT code and VASP agreed within 0.05 eV on a centre and 1 point on a share nine times in ten, but another choice of orbitals often changes a share by 10 to 60% of itself, and typically moves a centre by 0.1 eV, or by 0.3 for an early metal's d and 0.7 for a metal's p."}, "notes": ["Our DFT code projects the states on free atoms' orbitals, made orthogonal by Löwdin's method, and our own script averages over energy, so counts and shares are approximate.", "A shell's centre is the mean energy of the middle 80% of its filled states, over all its element's atoms, and its marks are the means around their 10% and 90% points. Its count includes its share of the bonds, so a formally empty shell has one too.", "What a shell has below the lowest energy that is counted, as in the 2s bands of N, O and F, is left out, so its count can be short.", "Energies are from the valence-band top, and states are counted down to −12 eV. A shell may have gaps between its marks, so its centre is a mean and needn't be a level. Weight in a distant band can pull a mark far out, and the centre too.", "The shares of the highest filled and the lowest empty state are means over any states that are degenerate with them. Those within 0.3 eV can differ, since a flatter band nearby can outweigh that state.", "The rest of the states lies in shells that aren't named, such as most elements' outer s, or in no orbital, as between the atoms. Most metals' empty p shells aren't projected on, so their neighbours' counts and shares take in part of that weight.", "The empty d shell of Sr is projected on for the shares, and not for the counts.", "The d shell of Sr is wide enough to take in part of the neighbours' states, so its weight in the filled states can be too high.", "These states are calculated without spin–orbit coupling, which would split Ir 5d.", "The remaining notes are on the crystal's structure and ground state.", "With spin–orbit coupling a gap in r²SCAN is usually too narrow, so it needn't be nearer the real one than the gap without.", "The magnetic orders were compared without spin–orbit coupling, which is strong on Ir, and can change which is lowest.", "r²SCAN can choose the wrong magnetic order, or give one to a crystal that really has none."], "caution": "The crystal's structure or ground state is in some doubt; see the notes after the results.", "structure": {"cell": {"a": 5.365, "c": 15.367}, "sites": [["Sr", "3a", 0, 0, 0], ["Ir", "3b", 0, 0, 0.5], ["F", "18f", 0.0526, 0.3659, 0.2417]], "relaxed_in": "r²SCAN", "starting_structure": "a calculated one, made by putting other elements into a structure from the Materials Project or the Crystallography Open Database and relaxing it with the learned potential PET-OMat"}, "values": {"filled_shells": {"Ir 5d": {"electrons_per_atom": 6.4, "centre_eV": -3.28, "lower_mark_eV": -7.1, "upper_mark_eV": -0.1}, "F 2p": {"electrons_per_atom": 5.6, "centre_eV": -4.55, "lower_mark_eV": -6.7, "upper_mark_eV": -3.0}}, "shares_within_0.3_eV_of_the_valence_band_top_percent": {"Ir 5d": 68, "F 2p": 30, "Sr 4d": 1, "the rest": 1}, "shares_within_0.3_eV_of_the_conduction_band_bottom_percent": {"Ir 5d": 72, "F 2p": 26, "Sr 4d": 1, "the rest": 1}, "shares_of_the_highest_filled_state_percent": {"Ir 5d": 67, "F 2p": 32, "the rest": 1}, "shares_of_the_lowest_empty_state_percent": {"Ir 5d": 75, "F 2p": 22, "Sr 4d": 3, "the rest": 1}, "other_spins_edge_below_the_valence_band_top_eV": 0.3, "other_spins_edge_above_the_conduction_band_bottom_eV": 2.72, "top_and_bottom_have_opposite_spins": false}, "ground_state": {"method": "r²SCAN", "program": "our DFT code", "energy_above_hull_meV_per_atom": 34, "magnetic_order": "ferromagnetic", "kind_of_order_is_decided_in_this_method": false}, "notes_on_the_results": {"notes": ["The remaining notes are on the crystal's structure and ground state.", "The crystal lies 34 meV per atom above another structure of this formula, one built by analogy with a form of BaIrF₆, in space group P-1.", "The magnetic order is undecided, since the lowest states are too close to rank with confidence.", "The gap depends on the order: in r²SCAN and on the same k-points, another state, with opposed spins and no net moment, has a gap that is 0.09 eV wider.", "Without a U, the gap in r²SCAN of a compound with moments on an open d shell can be several times too narrow.", "Spin–orbit coupling takes the ground state's largest spin moment from 0.52 to 0.33 μB."]}, "run_times": {"this_property": ["Our DFT code, r²SCAN single point with density of states, 2 runs (8 atoms, 7×7×7 k-mesh, 13×13×13 k-mesh for the density of states, spin-polarised): 28 to 29 s each on 16 vCPUs (AMD EPYC).", "Of these, the runs added for the analysis of the shells (methods run: r²SCAN) used 7.7 vCPU-minutes.", "Of these, the runs added for the analysis of the band edges (methods run: r²SCAN) used 7.5 vCPU-minutes.", "A calculation may also rest on runs that weren't added for it."]}}